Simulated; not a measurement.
{"formula": "TiS2", "space_group": "P-3m1", "property": "relaxed structure and ground state", "method": {"name": "BLYP", "program": "dft", "in_general": "The crystal is relaxed with density functional theory in a plane-wave PAW code, using BLYP, a GGA functional, with spin. DFT starts from a learned potential's guess (PET-MAD or PET-OMat) where that lies near the starting structure, and from the starting structure too where the guess goes far. A few collinear magnetic orders are tried wherever a moment survives, and the relaxation keeps the starting symmetry unless such an order lowers it. All this is at 0 K, for perfectly ordered crystals, without zero-point energy, spin–orbit coupling, a Hubbard U or long-range dispersion forces."}, "caution": "Some of these results are doubtful; see the notes after them.", "values": {"volume_Å3_per_atom": 40.55, "density_g_per_cm3": 1.53, "formation_energy_eV_per_atom": -1.356, "band_gap_eV": 0.28, "least_direct_gap_eV": 0.48, "magnetic_order": "none"}, "structure": {"cell": {"a": 3.499, "c": 11.475}, "sites": [["Ti", "1a", 0, 0, 0], ["S", "2d", "1/3", "2/3", 0.1227]], "relaxed_in": "BLYP", "starting_structure": "a measured one from the Crystallography Open Database", "before_relaxation": {"space_group": "P-3m1", "cell": {"a": 3.412, "c": 5.695}, "sites": [["Ti", "1a", 0, 0, 0], ["S", "2d", "1/3", "2/3", 0.25]]}}, "measured": ["The calculation began from the structure of COD 1537865 (Ehrlich, Zeitschrift für anorganische und allgemeine Chemie 260, 1, 1949)."], "notes_on_the_results": {"notes": ["Relaxed TiS₂: space group P-3m1, 3 atoms in the primitive cell, 40.55 Å³ per atom, 1.53 g/cm³", "Neighbours: Ti has 6 S at 2.46 Å [TiS₆ octahedron]. S has 3 Ti at 2.46 Å. The shortest Ti–Ti distance is 3.50 Å.", "The strongest bonds, judged by their lengths, form layers.", "DFT ends in this structure from a learned potential's guess, which lay near the starting structure.", "Formation energy: −1.356 eV per atom, from hcp Ti (space group P6_3/mmc) and orthorhombic S₈ (space group Fddd).", "Magnetism: no moments. No lower state came from starting with parallel or opposed spins.", "Band gap (BLYP): 0.28 eV, indirect, from A to L. The least direct gap is 0.48 eV, at A."], "on_the_method": {"caveats": ["Its layers, chains or molecules are all but unbound in this functional, so its volume probably depends on where the relaxation stopped."]}}, "run_times": {"this_calculation": ["BLYP single point, 6 runs: from 3 s (3 atoms, 196 k-points, spin-polarised) to 5 s (6 atoms, 96 k-points, spin-polarised, light settings) on 4 vCPUs (AMD EPYC), summing to 21 s.", "BLYP relaxation, unconverged (3 atoms, 726 k-points, 30 steps): 28 s on 4 vCPUs (AMD EPYC).", "BLYP relaxation, 2 runs (3 atoms, 432 k-points): 3 s (2 steps) and 14 s (14 steps) on 4 vCPUs (AMD EPYC).", "BLYP single point with band energies, 3 runs (3 atoms, 225 k-points): from 3 s (bands at 11 k-points) to 5 s (bands at 29 k-points) on 4 vCPUs (AMD EPYC), summing to 13 s.", "Together these used 5.3 vCPU-minutes."]}}